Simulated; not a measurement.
{"material": "amorphous SiO₂/largely crystalline HfO₂ with an oxide layer of 75% Dy and 25% Tl", "family": "dipole layers between amorphous silica and largely crystalline hafnia", "design": {"dopant": "Tl", "codopant": "Dy", "share": 75}, "added_cations_1e14_per_cm2": {"Dy": 5.44, "Tl": 1.81}, "method": "Learned potentials made this structure. NEP89 quenched the two films, and PET-MAD relaxed them, and then, with every mass set to 25 u, melted the middle of the stack at 5000 K, held it at 3200 K for 4.5 ps, cooled it to 1400 K in 9 ps and then to 100 K, and relaxed it. r²SCAN in our DFT code at 500 eV (PAW, Γ point, dipole correction) then relaxed it for up to 12 steps, towards 0.12 eV/Å. Atoms tagged 0 stayed where the potentials put them, and those tagged 2 moved as one body. The undoped stacks' and crystalline oxides' values were calculated beforehand in our DFT code, with the same PAW files. A threshold shift is the vacuum step of a blank, which is the same stack with a layer of HfO₂, less this stack's. The learned potential is poor for open 4f shells, so it melted Y in place of Dy, and only the DFT relaxation tells the two apart. There Dy is trivalent, with its 4f electrons held in the core, so their levels are left out of the gap.", "check_against_measurements": "This method missed its check: for six elements, differences between mean shifts were 0.32 V off, where 0.25 was allowed and predicting no change gives 0.44. That supports a large change's direction, and not its size. The other quantities are unchecked. Measured with Dy alone, in other stacks: about −0.25 V from a 1 nm cap, of which an unknown share reached the interface (Van Elshocht et al., Journal of Vacuum Science and Technology B 27, 209, 2009). No measured shift was compared for Tl.", "limits": "There is no silicon channel, gate metal or fixed charge, and the layer was put at the interface by hand. The potentials have no explicit long-range electrostatics. PET-MAD's energies favour large dipoles more than r²SCAN's do, so it probably exaggerates differences between layers. The slab's free faces can set its gap. The melt's height is fixed by an assumed volume for each oxide, which the added thickness mostly repeats.", "note": "This is one small glass. Its step scatters from glass to glass by 0.6 to 1.2 V, depending on the layer, so only the mean of many is a prediction. A state's shares are as our DFT code divides it among the atoms, and another division would give other shares.", "caution": "Some of these results are doubtful; see the notes after them.", "zero_of_the_shifts": "The blank only adds HfO₂ to HfO₂, which should shift nothing, yet its vacuum step lies 0.26 ± 0.05 V from that of the stack with no layer, for an unknown cause. So the zero of these shifts is unsure by about that much, and those from the blank were mostly more negative than the measured ones.", "threshold_shift_of_all_cells_V": {"mean": -0.504, "standard_error": 0.078, "cells": 124, "mean_from_the_stack_with_no_layer": -0.222}, "r2SCAN": {"vacuum_step_hafnia_less_silica_eV": 1.185, "slab_gap_eV": 2.613, "highest_filled_state_shares": {"O": 0.67, "Si": 0.0, "Hf": 0.01, "Dy": 0.03, "Tl": 0.28}, "lowest_empty_state_shares": {"O": 0.49, "Si": 0.09, "Hf": 0.0, "Dy": 0.0, "Tl": 0.42}, "threshold_shift_V": -2.769, "largest_force_left_eV_per_angstrom": 0.161, "dopants": {"Dy": {"effective_coordination_number": 5.14, "oxygen_bond_angstrom": 2.257, "share_of_its_oxygens_on_Si": 0.33, "share_of_its_oxygens_on_Hf": 0.57}, "Tl": {"effective_coordination_number": 5.02, "oxygen_bond_angstrom": 2.776, "share_of_its_oxygens_on_Si": 0.77, "share_of_its_oxygens_on_Hf": 0.15}}, "Si_O_Si_bridges": 44, "oxygens_on_one_Si": 8, "O_O_bonds": 0}, "structure_from_the_learned_potentials": {"cell_angstrom": [10.5, 10.5, 29.0], "elements": "O O Si O O O O Si O O O Si O O O Si O Si Si O O O O O O O Si O Si Si O O O Si O O Si O Si O Si O O O O Si O O Si O Si O O O O Si O O Si O O Si Si O O Si Si O Si Si O O O Hf O Hf O Hf Hf Hf Hf Hf O O O O O Hf O O O O O O O Hf O Hf O Hf O Hf O O Hf O Hf O Hf O O O Hf O O O O Hf O O O O O Hf O Hf Hf O O O Hf O Hf O O O O Hf O Hf O O O O Dy O Dy O O O O Tl Dy O O O O Dy Tl O Dy Dy", "tags": "011101100111100111110100110110010101000001100110000011000111101100001101111222121222221211121211222122211122121111222122121211211211111122222121111111111111111111", "positions_angstrom": [[8.967, 6.445, 8.246], [9.447, 0.056, 13.844], [2.2, 2.38, 16.244], [5.027, 6.765, 9.808], [9.405, 0.626, 8.132], [8.238, 6.001, 12.432], [9.004, 4.75, 10.241], [9.169, 3.607, 6.377], [5.308, 5.463, 5.418], [5.63, 2.58, 13.733], [8.204, 8.703, 12.59], [7.574, 7.401, 11.906], [3.495, 7.671, 11.742], [7.286, 8.563, 8.009], [1.901, 3.538, 7.659], [1.604, 0.822, 11.346], [8.904, 0.138, 10.934], [2.035, 4.335, 9.094], [9.798, 10.384, 9.584], [2.9, 9.384, 9.735], [4.008, 9.13, 7.498], [3.644, 4.661, 9.166], [6.119, 5.39, 7.85], [0.86, 5.498, 8.919], [4.659, 10.106, 11.441], [7.224, 0.77, 12.746], [3.455, 10.267, 8.494], [7.681, 3.389, 12.102], [3.294, 9.193, 11.31], [6.698, 5.622, 6.299], [3.082, 10.198, 5.336], [0.752, 0.431, 10.015], [2.336, 0.606, 7.67], [8.544, 10.319, 12.563], [7.866, 4.524, 5.952], [2.513, 1.072, 15.394], [9.377, 0.523, 6.505], [7.292, 7.122, 5.943], [1.704, 3.716, 6.056], [3.676, 7.601, 5.203], [1.979, 0.696, 6.075], [2.067, 9.936, 12.124], [6.0, 7.408, 12.251], [3.804, 6.419, 7.383], [4.608, 0.813, 9.016], [1.138, 3.509, 12.119], [5.672, 2.08, 11.107], [8.884, 2.026, 6.052], [8.414, 7.812, 8.92], [9.402, 3.874, 7.962], [4.685, 5.792, 8.574], [0.396, 0.261, 5.927], [1.551, 3.713, 10.511], [0.811, 1.896, 12.22], [2.661, 4.949, 5.493], [9.754, 5.168, 8.867], [0.123, 4.007, 5.694], [10.21, 4.238, 12.451], [6.595, 2.224, 12.5], [4.647, 5.188, 11.909], [7.746, 7.44, 10.313], [7.172, 8.71, 6.375], [8.771, 4.58, 11.845], [3.018, 1.543, 10.919], [8.358, 9.813, 6.006], [4.127, 9.036, 5.882], [3.829, 6.07, 5.8], [2.122, 2.226, 5.499], [4.771, 6.676, 11.436], [4.529, 1.032, 10.662], [5.762, 9.239, 5.709], [9.68, 8.806, 9.191], [9.023, 4.381, 18.079], [7.37, 2.937, 17.913], [9.026, 9.822, 18.265], [3.867, 9.486, 22.263], [0.365, 5.605, 23.742], [2.114, 1.65, 23.366], [3.88, 8.436, 18.495], [7.362, 4.242, 22.273], [5.73, 5.798, 19.613], [2.115, 6.902, 23.371], [9.105, 5.652, 21.791], [7.367, 8.05, 23.797], [9.103, 0.401, 21.779], [0.365, 8.048, 23.793], [3.852, 9.767, 20.16], [0.364, 4.239, 22.268], [9.129, 7.276, 18.059], [5.53, 9.705, 18.2], [7.31, 9.78, 20.121], [5.618, 8.372, 21.982], [5.712, 4.357, 18.109], [2.114, 5.651, 21.787], [0.297, 7.013, 19.942], [0.302, 8.52, 18.39], [7.362, 2.797, 23.795], [7.364, 9.488, 22.263], [9.111, 3.126, 21.979], [9.058, 5.837, 19.621], [9.114, 8.372, 21.979], [0.364, 9.487, 22.264], [7.359, 0.355, 23.737], [0.35, 4.485, 20.035], [7.363, 8.484, 18.383], [0.377, 9.779, 20.078], [9.11, 1.651, 23.365], [5.613, 3.125, 21.981], [2.14, 0.631, 19.647], [5.616, 5.654, 21.789], [3.832, 1.802, 19.902], [1.558, 7.275, 14.956], [0.277, 3.27, 18.282], [9.306, 1.854, 17.873], [3.866, 0.352, 23.736], [2.116, 3.122, 21.976], [0.365, 2.795, 23.788], [9.14, 0.699, 19.675], [5.612, 0.402, 21.777], [3.865, 8.046, 23.793], [7.372, 4.534, 20.156], [2.115, 8.372, 21.978], [4.541, 6.003, 15.013], [5.616, 6.901, 23.375], [5.331, 1.85, 17.893], [3.938, 3.294, 18.472], [5.613, 1.648, 23.366], [1.942, 7.217, 18.09], [3.933, 4.472, 20.125], [0.357, 0.354, 23.735], [5.569, 0.604, 19.637], [0.818, 3.204, 16.234], [2.026, 5.916, 19.702], [7.442, 8.948, 16.303], [2.227, 9.763, 18.161], [0.429, 1.813, 19.777], [7.362, 5.605, 23.753], [9.114, 6.902, 23.375], [3.862, 2.794, 23.795], [3.865, 4.238, 22.27], [2.112, 0.399, 21.783], [2.206, 4.599, 18.138], [3.865, 5.604, 23.745], [3.88, 6.942, 19.825], [5.569, 7.968, 15.521], [2.232, 2.007, 17.908], [8.921, 0.12, 16.073], [5.709, 7.195, 17.947], [3.585, 3.304, 16.097], [7.339, 1.773, 19.557], [7.369, 7.032, 19.874], [7.07, 2.617, 8.911], [2.218, 9.337, 15.446], [0.22, 9.286, 16.421], [3.657, 8.07, 16.516], [2.214, 3.957, 13.174], [4.713, 9.843, 14.934], [5.17, 1.26, 15.657], [9.688, 7.058, 15.163], [7.29, 1.853, 16.214], [2.675, 6.067, 16.216], [4.209, 4.31, 13.787]]}, "structure_after_r2SCAN": {"cell_angstrom": [10.5, 10.5, 29.0], "elements": "O O Si O O O O Si O O O Si O O O Si O Si Si O O O O O O O Si O Si Si O O O Si O O Si O Si O Si O O O O Si O O Si O Si O O O O Si O O Si O O Si Si O O Si Si O Si Si O O O Hf O Hf O Hf Hf Hf Hf Hf O O O O O Hf O O O O O O O Hf O Hf O Hf O Hf O O Hf O Hf O Hf O O O Hf O O O O Hf O O O O O Hf O Hf Hf O O O Hf O Hf O O O O Hf O Hf O O O O Dy O Dy O O O O Tl Dy O O O O Dy Tl O Dy Dy", "tags": "011101100111100111110100110110010101000001100110000011000111101100001101111222121222221211121211222122211122121111222122121211211211111122222121111111111111111111", "positions_angstrom": [[8.967, 6.445, 8.246], [9.662, 0.154, 13.474], [2.154, 2.613, 15.787], [5.018, 6.824, 9.755], [9.405, 0.626, 8.132], [8.204, 6.002, 12.396], [8.985, 4.755, 10.22], [9.169, 3.607, 6.377], [5.308, 5.463, 5.418], [5.568, 2.572, 13.607], [8.211, 8.748, 12.466], [7.567, 7.41, 11.872], [3.496, 7.644, 11.695], [7.286, 8.563, 8.009], [1.901, 3.538, 7.659], [1.631, 0.838, 11.383], [8.741, 0.21, 10.767], [2.029, 4.334, 9.091], [9.783, 10.388, 9.566], [2.878, 9.398, 9.734], [4.008, 9.13, 7.498], [3.633, 4.669, 9.156], [6.119, 5.39, 7.85], [0.86, 5.498, 8.919], [4.706, 10.055, 11.365], [7.256, 0.784, 12.776], [3.455, 10.267, 8.494], [7.69, 3.378, 12.052], [3.325, 9.177, 11.302], [6.698, 5.622, 6.299], [3.082, 10.198, 5.336], [0.71, 0.414, 10.101], [2.336, 0.606, 7.67], [8.553, 10.359, 12.404], [7.866, 4.524, 5.952], [2.705, 1.319, 15.029], [9.377, 0.523, 6.505], [7.292, 7.122, 5.943], [1.704, 3.716, 6.056], [3.676, 7.601, 5.203], [1.979, 0.696, 6.075], [2.117, 9.941, 12.151], [5.995, 7.45, 12.226], [3.804, 6.419, 7.383], [4.608, 0.813, 9.016], [1.142, 3.556, 12.081], [5.745, 2.02, 11.04], [8.884, 2.026, 6.052], [8.414, 7.812, 8.92], [9.402, 3.874, 7.962], [4.685, 5.792, 8.574], [0.396, 0.261, 5.927], [1.503, 3.642, 10.445], [0.91, 1.939, 12.275], [2.661, 4.949, 5.493], [9.754, 5.168, 8.867], [0.123, 4.007, 5.694], [10.198, 4.238, 12.41], [6.605, 2.224, 12.467], [4.778, 5.151, 11.743], [7.719, 7.412, 10.281], [7.172, 8.71, 6.375], [8.76, 4.585, 11.824], [3.053, 1.522, 10.926], [8.358, 9.813, 6.006], [4.127, 9.036, 5.882], [3.829, 6.07, 5.8], [2.122, 2.226, 5.499], [4.795, 6.673, 11.394], [4.558, 1.004, 10.657], [5.762, 9.239, 5.709], [9.685, 8.803, 9.194], [8.943, 4.761, 17.525], [7.265, 3.326, 17.446], [8.953, 10.199, 17.736], [3.748, 9.863, 21.713], [0.246, 5.982, 23.193], [1.995, 2.027, 22.816], [3.733, 8.811, 17.928], [7.243, 4.619, 21.723], [5.613, 6.199, 19.07], [1.996, 7.279, 22.821], [8.986, 6.03, 21.241], [7.248, 8.427, 23.248], [8.984, 0.779, 21.23], [0.246, 8.425, 23.244], [3.778, 10.129, 19.605], [0.245, 4.616, 21.718], [8.987, 7.67, 17.508], [5.288, 10.212, 17.506], [7.133, 10.128, 19.522], [5.498, 8.749, 21.432], [5.584, 4.787, 17.564], [1.995, 6.028, 21.238], [0.171, 7.397, 19.398], [0.223, 8.898, 17.884], [7.243, 3.174, 23.246], [7.245, 9.865, 21.713], [8.992, 3.503, 21.429], [8.941, 6.206, 19.074], [8.995, 8.749, 21.429], [0.244, 9.864, 21.714], [7.24, 0.732, 23.187], [0.218, 4.864, 19.502], [7.275, 8.881, 17.84], [0.257, 10.169, 19.555], [8.991, 2.029, 22.815], [5.494, 3.502, 21.432], [2.048, 1.001, 19.142], [5.497, 6.031, 21.239], [3.74, 2.185, 19.402], [1.429, 7.524, 14.404], [0.181, 3.619, 17.757], [9.196, 2.23, 17.398], [3.747, 0.729, 23.186], [1.997, 3.5, 21.426], [0.246, 3.172, 23.238], [9.057, 1.088, 19.158], [5.493, 0.78, 21.228], [3.746, 8.424, 23.243], [7.258, 4.899, 19.577], [1.996, 8.75, 21.429], [4.466, 6.225, 14.597], [5.497, 7.278, 22.826], [5.279, 2.293, 17.416], [3.832, 3.675, 17.954], [5.493, 2.025, 22.816], [1.823, 7.559, 17.548], [3.786, 4.869, 19.57], [0.237, 0.732, 23.186], [5.444, 0.995, 19.104], [0.673, 3.238, 15.694], [1.894, 6.27, 19.16], [7.223, 9.563, 15.766], [2.086, 10.102, 17.688], [0.337, 2.198, 19.262], [7.242, 5.982, 23.203], [8.994, 7.28, 22.825], [3.742, 3.172, 23.245], [3.746, 4.616, 21.72], [1.993, 0.777, 21.233], [2.004, 4.94, 17.601], [3.745, 5.982, 23.195], [3.767, 7.317, 19.243], [5.477, 8.156, 15.014], [2.174, 2.331, 17.447], [8.931, 0.553, 15.652], [5.62, 7.648, 17.396], [3.366, 3.755, 15.712], [7.244, 2.135, 19.065], [7.255, 7.413, 19.321], [7.05, 2.589, 8.902], [2.124, 9.59, 14.781], [0.176, 9.586, 15.911], [3.52, 8.358, 15.955], [2.245, 4.169, 13.005], [4.569, 9.902, 14.258], [5.313, 1.034, 15.456], [9.598, 7.414, 14.838], [7.262, 2.163, 15.776], [2.552, 6.362, 15.704], [4.248, 4.344, 13.684]]}, "notes_on_the_results": {"known_limit": "Where our DFT code holds a lanthanide's 4f shell in the core, it uses pslibrary's PAW files with an added f projector. That projector was set by agreement with VASP, so a repeat in VASP isn't wholly independent. "}, "run_times": ["melt and quench of 2 cells with the learned potential PET-MAD, 64 runs (162 atoms): 2,609 to 7,715 s each on 4 vCPUs (AMD EPYC, Intel Xeon).", "r²SCAN relaxation in our DFT code, 124 runs (162 atoms): 99 to 851 s each on 16 vCPUs (AMD EPYC, Intel Xeon).", "HSE06 single point in our DFT code, 4 runs (162 atoms): 441 to 795 s each on 16 vCPUs (AMD EPYC, Intel Xeon)."]}